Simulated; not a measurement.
{"formula": "Li4GaAl3O8", "space_group": "R-3m", "property": "orbital make-up of the electronic states", "method": {"name": "r²SCAN, with Löwdin's projections of the states", "program": "our DFT code", "known_error": "In our tests on 61 crystals, our DFT code and VASP agreed within 0.05 eV on a centre and 1 point on a share nine times in ten, but another choice of orbitals often changes a share by 10 to 60% of itself, and typically moves a centre by 0.1 eV, or by 0.3 for an early metal's d and 0.7 for a metal's p."}, "notes": ["Our DFT code projects the states on free atoms' orbitals, made orthogonal by Löwdin's method, and our own script averages over energy, so counts and shares are approximate.", "A shell's centre is the mean energy of the middle 80% of its filled states, over all its element's atoms, and its marks are the means around their 10% and 90% points. Its count includes its share of the bonds, so a formally empty shell has one too.", "What a shell has below the lowest energy that is counted, as in the 2s bands of N, O and F, is left out, so its count can be short.", "Energies are from the valence-band top, and states are counted down to −12 eV, or −17 for Ga 4s. A shell may have gaps between its marks, so its centre is a mean and needn't be a level. Weight in a distant band can pull a mark far out, and the centre too.", "The shares of the highest filled and the lowest empty state are means over any states that are degenerate with them. Those within 0.3 eV can differ, since a flatter band nearby can outweigh that state.", "The remaining notes are on the crystal's structure and ground state.", "The gap in r²SCAN is typically 20 to 30% too narrow, by our tests."], "caution": "Some of these results are doubtful; see the notes after them.", "structure": {"cell": {"a": 5.653, "c": 14.229}, "sites": [["Li", "3a", 0, 0, 0], ["Li", "9e", 0.5, 0, 0], ["Ga", "3b", 0, 0, 0.5], ["Al", "9d", 0.5, 0, 0.5], ["O", "6c", 0, 0, 0.2385], ["O", "18h", 0.1623, 0.8377, 0.0939]], "relaxed_in": "r²SCAN", "starting_structure": "a calculated one from the Alexandria database"}, "values": {"filled_shells": {"Ga 4s": {"electrons_per_atom": 0.5, "centre_eV": -5.44, "lower_mark_eV": -6.1, "upper_mark_eV": -3.5}, "Ga 4p": {"electrons_per_atom": 0.8, "centre_eV": -3.5, "lower_mark_eV": -4.8, "upper_mark_eV": -1.5}, "Al 3p": {"electrons_per_atom": 0.7, "centre_eV": -3.4, "lower_mark_eV": -4.8, "upper_mark_eV": -1.5}, "O 2p": {"electrons_per_atom": 5.2, "centre_eV": -2.16, "lower_mark_eV": -4.8, "upper_mark_eV": -0.4}}, "shares_within_0.3_eV_of_the_valence_band_top_percent": {"O 2p": 97, "the rest": 3}, "shares_within_0.3_eV_of_the_conduction_band_bottom_percent": {"Ga 4s": 22, "O 2p": 10, "the rest": 68}, "shares_of_the_highest_filled_state_percent": {"O 2p": 97, "the rest": 3}, "shares_of_the_lowest_empty_state_percent": {"Ga 4s": 20, "O 2p": 7, "the rest": 73}}, "ground_state": {"method": "r²SCAN", "program": "our DFT code", "energy_above_hull_meV_per_atom": 18, "magnetic_order": "none"}, "notes_on_the_results": {"notes": ["The rest of the states lies in shells that aren't named, such as most elements' outer s, or in no orbital, as between the atoms. At the conduction-band bottom it is so large that the named shells are a poor description. Most metals' empty p shells aren't projected on, so their neighbours' counts and shares take in part of that weight."]}, "run_times": {"this_property": ["Our DFT code, r²SCAN single point with density of states (16 atoms, 6×6×6 k-mesh, 12×12×12 k-mesh for the density of states): 13 s on 16 vCPUs (Intel Xeon)."]}}